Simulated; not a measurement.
{"formula": "Na2Li5Sn4", "space_group": "R-3m", "property": "orbital make-up of the electronic states", "method": {"name": "r²SCAN, with Löwdin's projections of the states", "program": "our DFT code", "known_error": "In our tests on 61 crystals, our DFT code and VASP agreed within 0.05 eV on a centre and 1 point on a share nine times in ten, but another choice of orbitals often changes a share by 10 to 60% of itself, and typically moves a centre by 0.1 eV, or by 0.3 for an early metal's d and 0.7 for a metal's p."}, "notes": ["Our DFT code projects the states on free atoms' orbitals, made orthogonal by Löwdin's method, and our own script averages over energy, so counts and shares are approximate.", "A shell's centre is the mean energy of the middle 80% of its filled states, over all its element's atoms, and its marks are the means around their 10% and 90% points. Its count includes its share of the bonds, so a formally empty shell has one too.", "Energies are from the Fermi level, and states are counted down to −17 eV. A shell may have gaps between its marks, so its centre is a mean and needn't be a level. Weight in a distant band can pull a mark far out, and the centre too.", "Densities of states are of both spins, and are converged to about 5%, except beside narrow peaks and in dips. Those at the Fermi level are averaged over about 0.1 eV, so beside a steep edge they take in its tail.", "The rest of the states lies in shells that aren't named, such as most elements' outer s, or in no orbital, as between the atoms. Most metals' empty p shells aren't projected on, so their neighbours' counts and shares take in part of that weight.", "These states are calculated without spin–orbit coupling, which would split Sn 5p."], "structure": {"cell": {"a": 4.922, "c": 73.058}, "sites": [["Na", "6c", 0, 0, 0.0462], ["Na", "6c", 0, 0, 0.244], ["Li", "6c", 0, 0, 0.2018], ["Li", "6c", 0, 0, 0.2852], ["Li", "6c", 0, 0, 0.323], ["Li", "6c", 0, 0, 0.4399], ["Li", "6c", 0, 0, 0.477], ["Sn", "6c", 0, 0, 0.1198], ["Sn", "6c", 0, 0, 0.1593], ["Sn", "6c", 0, 0, 0.3616], ["Sn", "6c", 0, 0, 0.3996]], "relaxed_in": "r²SCAN", "starting_structure": "a calculated one from the Materials Project"}, "values": {"filled_shells": {"Sn 5s": {"electrons_per_atom": 1.6, "centre_eV": -7.07, "lower_mark_eV": -9.1, "upper_mark_eV": -3.6}, "Sn 5p": {"electrons_per_atom": 3.3, "centre_eV": -1.95, "lower_mark_eV": -4.9, "upper_mark_eV": -0.6}}, "states_at_the_fermi_level_per_eV_per_atom": 0.2, "mean_states_per_eV_per_atom_in_ranges_from_the_fermi_level": {"−1.5 to 0 eV": 0.38, "−0.3 to 0 eV": 0.2, "0 to 0.3 eV": 0.2, "0 to 1.5 eV": 0.25}, "shares_at_the_fermi_level_percent": {"Sn 5p": 76, "Sn 5s": 9, "the rest": 16}, "states_at_the_fermi_level_per_eV_per_atom_of_its_element": {"Sn 5s": 0.048, "Sn 5p": 0.43}}, "ground_state": {"method": "r²SCAN", "program": "our DFT code", "energy_above_hull_meV_per_atom": 88, "magnetic_order": "none"}, "notes_on_the_results": {"notes": ["Within 1.5 eV of the Fermi level the density of states, per eV and atom and averaged over about 0.1 eV, is highest (0.53) at −1.05 eV. Within 1.5 eV of the Fermi level it is lowest (0.16) at +0.55 eV."]}, "run_times": {"this_property": ["Our DFT code, r²SCAN single point with density of states (22 atoms, 8×8×8 k-mesh, 16×16×16 k-mesh for the density of states): 2.3 min on 16 vCPUs (AMD EPYC)."]}}